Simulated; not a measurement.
{"formula": "LiCo(CO3)2", "space_group": "R-3", "property": "relaxed structure and formation energy", "method": {"name": "r²SCAN+U (U = 2.3 eV on Co)", "program": "dft", "known_error": "On oxides and halides with a U in our tests, it missed measured formation enthalpies by 0.03 eV per atom and volumes by 1% on average. Its competing phases and elements may have used any of our builds. Put on one zero, their energies agreed within 0.13 meV per atom in nine of ten, but about one magnetic run in fifty ended in another state."}, "notes": ["The hull is built from a list of measured and predicted phases of these elements, in the same method. Most of those were relaxed by a learned potential and then loosely by DFT, which in a few left the potential's cell as it was.", "The energies of the metals with a U, and of O₂, F₂ and Cl₂, each have a shift that is fitted to measured formation enthalpies.", "The formation energy is relative to bcc Li, Co's fitted energy, graphite and O₂'s fitted energy.", "The relaxed crystal is itself among the listed phases, one from the Materials Project.", "In a compound of low-spin Fe, Co or Ni without moments, the gap in r²SCAN+U can be too wide as well as too narrow."], "structure": {"cell": {"a": 4.493, "c": 14.623}, "sites": [["Li", "3a", 0, 0, 0], ["Co", "3b", 0, 0, 0.5], ["C", "6c", 0, 0, 0.2412], ["O", "18f", 0.0184, 0.2942, 0.2429]], "relaxed_in": "r²SCAN+U (U = 2.3 eV on Co)", "before_relaxation": {"source": "a calculated one from the Materials Project", "space_group": "P-1", "cell": {"a": 4.624, "b": 4.638, "c": 5.74, "alpha": 66.21, "beta": 66.81, "gamma": 60.92}, "sites": [["Li", "1a", 0, 0, 0], ["Co", "1h", 0.5, 0.5, 0.5], ["C", "2i", 0.2455, 0.24, 0.2684], ["O", "2i", 0.0385, 0.7431, 0.7363], ["O", "2i", 0.2655, 0.5109, 0.2693], ["O", "2i", 0.4838, 0.0401, 0.7355]]}}, "values": {"formation_energy_eV_per_atom": -1.606, "energy_above_hull_meV_per_atom": 4, "band_gap_eV": 2.93, "gap_is_direct": false, "least_direct_gap_eV": 3.01, "density_g_per_cm3": 3.62, "volume_Å3_per_atom": 8.52, "magnetic_order": "none", "dimensions_of_bonding": 3, "is_polar": false, "nearest_neighbours_Å": {"C–O": 1.28, "Co–O": 1.92, "Li–O": 2.13}, "neighbours": {"Li": "6 O at 2.13 Å [LiO₆ octahedron, angles 86 to 94°]", "Co": "6 O at 1.92 Å [CoO₆ octahedron]", "C": "3 O at 1.28 Å", "O": "1 C at 1.28 Å, 1 Co at 1.92 Å and 1 Li at 2.13 Å"}, "shortest_distances_of_other_pairs_Å": {"Li–Co": 3.56}, "lowest_mixture_of_other_formulas": [{"formula": "CoCO3", "space_group": "R-3c", "share_of_atoms": 0.5, "formation_energy_eV_per_atom": -1.523, "structure_is_from": "the Materials Project"}, {"formula": "Li2CO3", "space_group": "C2/c", "share_of_atoms": 0.3, "formation_energy_eV_per_atom": -2.098, "structure_is_from": "the Materials Project"}, {"formula": "CO2", "space_group": "Pa-3", "share_of_atoms": 0.15, "formation_energy_eV_per_atom": -1.463, "structure_is_from": "the Materials Project"}, {"formula": "O2", "share_of_atoms": 0.05}], "energy_above_that_mixture_meV_per_atom": 4}, "notes_on_the_results": {"notes": ["DFT reaches this structure both by itself and after a learned potential has taken the relaxation's first steps. No distortion of lower symmetry was looked for, except any that an order of spins or orbitals brings, so the crystal may be unstable against one.", "The crystal's relaxation began in space group P-1 with 10 atoms in the primitive cell, and ended within 0.03 Å of the higher symmetry of space group R-3.", "Through its 6 O, Li shares corners with 6 Co and 6 C. Through its 6 O, Co shares corners with 6 Li and 6 C. Through its 3 O, C shares corners with 3 Li and 3 Co.", "Learned potentials relaxed some other structures of this formula and put them higher, and DFT didn't calculate them. The nearest are in space groups P2_1, Cc and C2/m, and are estimated to lie about 85, 135 and 150 meV per atom higher.", "This is the lowest state found from five collinear starts. With the two compared states relaxed and with the full k-points, this state lies 206 meV per Co below parallel spins. Of the final runs with clear moments, the lowest is antiferromagnetic, with moments of up to 3.0 μB, and lies 193 meV per Co above the ground state.", "Occupations of the d shells' natural orbitals, out of 1 for each spin, with U = 2.3 eV on Co: Co, 0.99 × 3, 0.31 × 2 in both spins.", "A run that starts from free atoms' orbitals, with high parallel spins, ends instead in another insulating state with moments of 3.0 μB. That lies 55 meV per atom above the lowest state that a search of the orbitals finds, with both on a starting guess that a learned potential had relaxed and DFT hadn't.", "The band gap is indirect, from a point near k = (0.47, −0.18, 0.7) to a point near k = (0.07, 0.34, 0.52). The least direct gap lies at a point near k = (0.18, 0.38, 1.11). Here k is in the reciprocal axes of the conventional cell."]}, "run_times": {"relaxation_and_ground_state": ["r²SCAN+U single point, 17 runs (10 atoms): from 9 s (100 k-points, light settings) to 23 s (144 k-points, spin-polarised, light settings) on 4 vCPUs (Intel Xeon), summing to 5.0 min.", "r²SCAN+U single point, 18 runs (spin-polarised): from 7 s (10 atoms, 294 k-points, light settings) to 34 s (20 atoms, 224 k-points) on 16 vCPUs, summing to 4.0 min.", "r²SCAN+U search for the lowest filling of the orbitals, 3 runs (10 atoms, spin-polarised, light settings): from 56 s (36 k-points) to 2.4 min (32 k-points) on 4 vCPUs (Intel Xeon), summing to 5.3 min.", "r²SCAN+U relaxation, 13 runs: from 5 s (10 atoms, 100 k-points, 8 steps) to 27 s (20 atoms, 60 k-points, spin-polarised, 8 steps) on 16 vCPUs, summing to 4.1 min.", "r²SCAN+U single point with band energies, 3 runs (10 atoms, 480 k-points): from 7 s (bands at 137 k-points) to 9 s (bands at 135 k-points) on 16 vCPUs, summing to 24 s.", "Together these used 2.9 vCPU-hours."]}}